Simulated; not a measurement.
{"formula": "CsGdTe4", "space_group": "P4/nbm", "property": "band gap", "method": {"name": "HSE06, without phonons or spin–orbit coupling, but for the values that name the coupling", "program": "dft"}, "notes": ["Whether the gap is direct is judged in the zone of the magnetic cell, which is twice as large as the crystal's primitive cell and folds its bands.", "That is with the moments along c, and is only an estimate, since a magnet's band edges may be other states in the two methods.", "The remaining notes are on the crystal's structure and ground state.", "r²SCAN+rVV10 can choose the wrong magnetic order, or give one to a crystal that really has none."], "structure": {"origin_choice": 2, "cell": {"a": 6.879, "c": 9.424}, "sites": [["Cs", "2a", 0.25, 0.25, 0], ["Gd", "2b", 0.25, 0.25, 0.5], ["Te", "8m", 0.1061, 0.8939, 0.3048]], "relaxed_in": "r²SCAN+rVV10", "starting_structure": "a measured one from the Crystallography Open Database"}, "values": {"band_gap_eV": 0.77, "gap_type": "indirect", "least_direct_gap_eV": 0.9, "band_gap_with_spin_orbit_eV": 0.73}, "ground_state": {"method": "r²SCAN+rVV10", "program": "dft", "energy_above_hull_meV_per_atom": 0, "band_gap_eV": 0.48, "band_gap_with_spin_orbit_eV": 0.43, "magnetic_order": "antiferromagnetic"}, "notes_on_the_results": {"notes": ["The gap with spin–orbit coupling is HSE06's, less the 0.04 eV that the coupling takes from the gap in r²SCAN+rVV10 on this structure."], "on_the_method": {"known_error": "In our tests on 27 semiconductors to which it gave under 1 eV, HSE06 missed the measured gap by 0.2 eV on average."}}, "run_times": {"this_property": ["HSE06 single point with band energies (24 atoms, 8 k-points, bands at 5 k-points, spin-polarised): 2.2 min on 32 vCPUs (AMD EPYC).", "PBEsol+U single point, 2 runs (24 atoms, 4 k-points, spin-polarised): 21 to 27 s each on 4 vCPUs (AMD EPYC).", "PBEsol+U search for the lowest filling of the orbitals (24 atoms, 4 k-points, spin-polarised, light settings): 2.1 min on 4 vCPUs (AMD EPYC).", "HSE06 single point with band energies (24 atoms, 8 k-points, bands at 5 k-points, spin-polarised): 13 min on 32 vCPUs (AMD EPYC).", "Together these used 8.5 vCPU-hours."]}}